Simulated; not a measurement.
{"material": "amorphous SiO₂/largely crystalline HfO₂ with an oxide layer of 75% Ca and 25% W", "family": "dipole layers between amorphous silica and largely crystalline hafnia", "design": {"dopant": "W", "codopant": "Ca", "share": 75}, "added_cations_1e14_per_cm2": {"Ca": 5.44, "W": 1.81}, "method": "Learned potentials made this structure. NEP89 quenched the two films, and PET-MAD relaxed them, and then, with every mass set to 25 u, melted the middle of the stack at 5000 K, held it at 3200 K for 4.5 ps, cooled it to 1400 K in 9 ps and then to 100 K, and relaxed it. r²SCAN at 500 eV (PAW, Γ point, dipole correction) then relaxed it for up to 12 steps, towards 0.12 eV/Å. Atoms tagged 0 stayed where the potentials put them, and those tagged 2 moved as one body. The undoped stacks' and crystalline oxides' values were calculated beforehand in the DFT code, with the same PAW files. A threshold shift is the vacuum step of a blank, which is the same stack with a layer of HfO₂, less this stack's.", "check_against_measurements": "This method missed its check: for six elements, differences between mean shifts were 0.32 V off, where 0.25 was allowed and predicting no change gives 0.44. That supports a large change's direction, and not its size. The other quantities are unchecked. No measured shift was compared for Ca. No measured shift was compared for W.", "limits": "There is no silicon channel, gate metal or fixed charge, and the layer was put at the interface by hand. The potentials have no explicit long-range electrostatics. PET-MAD's energies favour large dipoles more than r²SCAN's do, so it probably exaggerates differences between layers. The slab's free faces can set its gap. The melt's height is fixed by an assumed volume for each oxide, which the added thickness mostly repeats.", "note": "This is one small glass. Its step scatters from glass to glass by 0.6 to 1.2 V, depending on the layer, so only the mean of many is a prediction. A state's shares are as the DFT code divides it among the atoms, and another division would give other shares.", "zero_of_the_shifts": "The blank only adds HfO₂ to HfO₂, which should shift nothing, yet its vacuum step lies 0.26 ± 0.05 V from that of the stack with no layer, for an unknown cause. So the zero of these shifts is unsure by about that much, and those from the blank were mostly more negative than the measured ones.", "threshold_shift_of_all_cells_V": {"mean": -0.67, "standard_error": 0.084, "cells": 128, "mean_from_the_stack_with_no_layer": -0.406}, "r2SCAN": {"vacuum_step_hafnia_less_silica_eV": -1.438, "slab_gap_eV": 3.349, "highest_filled_state_shares": {"Si": 0.03, "O": 0.94, "Hf": 0.01, "Ca": 0.01, "W": 0.0}, "lowest_empty_state_shares": {"Si": 0.02, "O": 0.38, "Hf": 0.0, "Ca": 0.02, "W": 0.58}, "threshold_shift_V": -0.178, "largest_force_left_eV_per_angstrom": 0.695, "dopants": {"Ca": {"effective_coordination_number": 4.57, "oxygen_bond_angstrom": 2.323, "share_of_its_oxygens_on_Si": 0.55, "share_of_its_oxygens_on_Hf": 0.45}, "W": {"effective_coordination_number": 4.45, "oxygen_bond_angstrom": 1.832, "share_of_its_oxygens_on_Si": 0.4, "share_of_its_oxygens_on_Hf": 0.2}}, "Si_O_Si_bridges": 41, "oxygens_on_one_Si": 14, "O_O_bonds": 0}, "structure_from_the_learned_potentials": {"cell_angstrom": [10.5, 10.5, 29.0], "elements": "Si O Si O O O O O O Si O O O O Si Si O Si O Si O O O O Si O Si Si O O Si O O Si Si Si O O O Si O Si O O O Si Si Si Si O O O O O O O O O O O Si Si O O Si O O Si O O O O Hf O O O O O O O O O O O Hf Hf Hf O Hf O O O O O Hf Hf O O Hf O Hf O O O Hf O O O O Hf Hf O O Hf O O O O Hf Hf O O Hf Hf O O Hf O O Hf O O O Hf Hf O O O Hf O Hf O Hf O Ca O Ca W O O O Ca O O W O Ca O O O Ca O Ca O", "tags": "11101010110010101110000110000110000010011010110111100110111000100001110011112122211211121222111221212222121122212221211121121112211112211221222211111111111111111111", "positions_angstrom": [[5.523, 10.178, 11.073], [10.289, 1.079, 10.206], [2.758, 9.552, 11.546], [9.895, 1.526, 6.134], [5.79, 3.193, 12.418], [2.95, 8.216, 5.412], [4.022, 0.111, 11.56], [3.954, 6.67, 8.837], [5.953, 3.28, 17.922], [9.559, 10.18, 16.545], [7.539, 0.433, 5.366], [5.524, 9.154, 5.337], [4.036, 5.777, 16.614], [8.316, 4.594, 7.778], [8.06, 9.271, 11.452], [4.426, 3.384, 8.66], [2.457, 0.705, 18.144], [7.204, 4.543, 8.967], [1.754, 2.642, 10.43], [0.412, 2.685, 6.677], [1.203, 8.597, 7.323], [1.874, 0.763, 8.301], [1.94, 2.366, 6.261], [7.348, 5.877, 9.873], [8.269, 6.119, 11.225], [10.326, 4.081, 6.112], [7.068, 9.426, 5.807], [8.041, 10.284, 8.407], [0.317, 2.795, 8.306], [5.317, 8.984, 9.956], [10.46, 0.636, 11.823], [9.375, 7.399, 7.357], [2.1, 6.208, 6.906], [9.219, 7.242, 5.74], [4.06, 9.236, 6.066], [2.875, 1.327, 7.111], [9.773, 0.789, 15.49], [3.12, 4.274, 8.331], [8.546, 5.795, 5.415], [3.817, 7.106, 15.68], [6.603, 9.561, 12.115], [1.636, 7.568, 6.133], [8.287, 7.687, 11.572], [5.764, 4.244, 8.306], [7.393, 3.324, 10.108], [6.092, 2.675, 10.962], [8.265, 1.59, 6.242], [4.087, 8.312, 9.121], [0.608, 6.745, 10.483], [4.652, 3.063, 10.21], [7.894, 9.806, 9.921], [0.289, 7.352, 5.207], [3.415, 0.221, 6.068], [9.821, 5.75, 10.725], [2.806, 8.805, 10.057], [9.588, 9.929, 8.071], [8.035, 5.1, 12.412], [6.18, 1.095, 10.615], [9.293, 10.045, 12.133], [7.849, 1.303, 7.821], [10.303, 8.498, 8.121], [2.657, 5.803, 8.381], [1.487, 5.88, 9.456], [7.112, 9.356, 7.439], [8.732, 4.411, 6.234], [4.313, 8.902, 7.618], [8.168, 8.371, 5.206], [1.037, 1.75, 9.338], [1.408, 10.38, 11.837], [0.039, 8.049, 9.675], [4.19, 2.051, 7.757], [7.878, 3.098, 5.741], [4.241, 9.972, 17.884], [7.786, 5.749, 20.225], [0.728, 5.646, 20.157], [2.827, 8.78, 18.875], [0.754, 4.142, 23.793], [4.334, 3.251, 19.88], [4.255, 4.142, 23.793], [0.755, 9.391, 23.794], [9.507, 1.733, 21.784], [4.26, 0.648, 20.048], [3.129, 1.95, 13.952], [7.755, 9.39, 23.793], [7.467, 9.796, 18.493], [4.506, 4.608, 18.21], [6.225, 7.0, 19.64], [4.256, 9.391, 23.794], [2.268, 7.005, 19.594], [6.006, 9.708, 21.974], [6.004, 1.735, 21.784], [9.506, 9.708, 21.973], [7.806, 3.04, 19.626], [0.483, 8.186, 19.655], [0.707, 4.373, 18.045], [2.504, 8.24, 23.364], [4.252, 6.951, 23.731], [10.267, 1.988, 12.67], [9.506, 2.991, 23.366], [9.439, 5.73, 17.976], [4.256, 5.576, 22.263], [7.758, 4.141, 23.794], [7.758, 6.949, 23.734], [4.257, 1.701, 23.741], [9.495, 6.78, 19.7], [2.505, 4.46, 21.975], [1.689, 6.237, 17.889], [4.215, 0.726, 16.286], [9.506, 4.455, 21.971], [6.006, 2.99, 23.367], [9.506, 8.24, 23.365], [7.758, 0.54, 20.118], [0.756, 6.949, 23.738], [4.257, 0.329, 22.268], [2.5, 6.986, 21.78], [4.222, 6.083, 19.814], [0.756, 1.7, 23.74], [4.11, 8.486, 16.44], [7.807, 4.274, 17.714], [1.046, 9.822, 18.62], [2.507, 1.738, 21.786], [5.687, 8.712, 18.749], [9.507, 1.927, 19.578], [2.506, 2.992, 23.368], [0.73, 0.538, 20.178], [8.024, 8.156, 19.505], [2.65, 2.086, 19.634], [6.007, 4.458, 21.976], [6.006, 6.984, 21.782], [6.003, 2.009, 19.625], [6.323, 5.79, 18.094], [0.783, 2.996, 19.649], [9.55, 0.29, 18.187], [7.757, 0.326, 22.266], [0.755, 5.578, 22.264], [8.163, 9.363, 16.665], [2.323, 6.934, 14.975], [7.756, 1.699, 23.736], [0.757, 0.328, 22.267], [2.684, 3.608, 17.951], [7.758, 5.575, 22.264], [9.509, 6.983, 21.782], [6.006, 8.241, 23.364], [2.507, 9.712, 21.977], [2.725, 4.275, 15.329], [4.954, 3.453, 15.324], [9.771, 3.438, 11.054], [4.656, 1.724, 14.877], [1.388, 6.933, 11.87], [5.987, 0.995, 14.071], [4.236, 6.263, 11.646], [0.424, 6.861, 16.109], [6.026, 0.636, 18.107], [9.544, 3.067, 17.799], [3.113, 6.617, 12.886], [2.542, 4.88, 13.164], [3.202, 3.003, 11.996], [7.864, 4.178, 15.787], [3.098, 8.543, 12.75], [0.641, 4.418, 16.033], [9.663, 2.876, 15.077], [0.308, 9.12, 16.797], [6.436, 4.733, 14.009], [4.608, 6.683, 14.244]]}, "structure_after_r2SCAN": {"cell_angstrom": [10.5, 10.5, 29.0], "elements": "Si O Si O O O O O O Si O O O O Si Si O Si O Si O O O O Si O Si Si O O Si O O Si Si Si O O O Si O Si O O O Si Si Si Si O O O O O O O O O O O Si Si O O Si O O Si O O O O Hf O O O O O O O O O O O Hf Hf Hf O Hf O O O O O Hf Hf O O Hf O Hf O O O Hf O O O O Hf Hf O O Hf O O O O Hf Hf O O Hf Hf O O Hf O O Hf O O O Hf Hf O O O Hf O Hf O Hf O Ca O Ca W O O O Ca O O W O Ca O O O Ca O Ca O", "tags": "11101010110010101110000110000110000010011010110111100110111000100001110011112122211211121222111221212222121122212221211121121112211112211221222211111111111111111111", "positions_angstrom": [[5.529, 10.038, 11.094], [10.397, 0.954, 10.252], [2.784, 9.281, 11.596], [9.895, 1.526, 6.134], [5.806, 2.966, 12.388], [2.95, 8.216, 5.412], [4.042, -0.15, 11.705], [3.954, 6.67, 8.837], [5.856, 2.285, 17.643], [9.331, 9.222, 16.23], [7.539, 0.433, 5.366], [5.524, 9.154, 5.337], [3.704, 5.228, 16.592], [8.316, 4.594, 7.778], [8.081, 9.182, 11.42], [4.426, 3.384, 8.66], [2.212, -0.192, 17.858], [7.219, 4.453, 8.973], [1.783, 2.598, 10.436], [0.412, 2.685, 6.677], [1.203, 8.597, 7.323], [1.874, 0.763, 8.301], [1.94, 2.366, 6.261], [7.274, 5.753, 9.938], [8.228, 6.009, 11.235], [10.326, 4.081, 6.112], [7.068, 9.426, 5.807], [8.041, 10.284, 8.407], [0.317, 2.795, 8.306], [5.336, 8.861, 9.973], [10.538, 0.444, 11.833], [9.375, 7.399, 7.357], [2.1, 6.208, 6.906], [9.219, 7.242, 5.74], [4.06, 9.236, 6.066], [2.875, 1.327, 7.111], [9.493, -0.162, 15.172], [3.12, 4.274, 8.331], [8.546, 5.795, 5.415], [3.536, 6.436, 15.549], [6.645, 9.484, 12.123], [1.636, 7.568, 6.133], [8.278, 7.597, 11.499], [5.764, 4.244, 8.306], [7.372, 3.205, 10.06], [6.119, 2.55, 10.893], [8.265, 1.59, 6.242], [4.095, 8.281, 9.101], [0.481, 6.671, 10.401], [4.669, 2.997, 10.186], [7.893, 9.783, 9.916], [0.289, 7.352, 5.207], [3.415, 0.221, 6.068], [9.739, 5.632, 10.641], [2.8, 8.718, 10.033], [9.588, 9.929, 8.071], [8.017, 5.127, 12.534], [6.08, 0.967, 10.562], [9.329, 9.905, 12.109], [7.849, 1.303, 7.821], [10.303, 8.498, 8.121], [2.657, 5.803, 8.381], [1.438, 5.852, 9.414], [7.112, 9.356, 7.439], [8.732, 4.411, 6.234], [4.313, 8.902, 7.618], [8.168, 8.371, 5.206], [1.012, 1.727, 9.331], [1.45, 10.119, 11.92], [-0.015, 8.023, 9.669], [4.19, 2.051, 7.757], [7.878, 3.098, 5.741], [4.031, 9.149, 17.67], [7.565, 4.783, 19.88], [0.515, 4.69, 19.829], [2.62, 7.849, 18.559], [0.537, 3.16, 23.469], [4.141, 2.294, 19.478], [4.038, 3.16, 23.469], [0.538, 8.409, 23.47], [9.29, 0.75, 21.46], [4.049, -0.313, 19.715], [3.189, 1.636, 13.872], [7.538, 8.408, 23.469], [7.252, 8.818, 18.179], [4.34, 3.632, 17.767], [5.964, 6.048, 19.335], [4.039, 8.408, 23.47], [2.083, 6.053, 19.24], [5.789, 8.726, 21.65], [5.787, 0.752, 21.46], [9.289, 8.725, 21.649], [7.636, 2.08, 19.404], [0.28, 7.263, 19.381], [0.48, 3.484, 17.782], [2.288, 7.258, 23.04], [4.035, 5.968, 23.407], [10.435, 1.734, 12.798], [9.289, 2.009, 23.042], [9.2, 4.852, 17.689], [4.039, 4.593, 21.939], [7.54, 3.159, 23.47], [7.541, 5.967, 23.41], [4.04, 0.718, 23.417], [9.285, 5.882, 19.408], [2.288, 3.477, 21.651], [1.329, 5.382, 17.567], [4.021, 0.067, 16.101], [9.289, 3.473, 21.647], [5.789, 2.008, 23.043], [9.289, 7.257, 23.041], [7.554, -0.439, 19.802], [0.538, 5.967, 23.414], [4.04, -0.654, 21.944], [2.283, 6.004, 21.456], [3.999, 5.142, 19.551], [0.539, 0.718, 23.416], [3.898, 7.878, 16.104], [7.622, 3.395, 17.544], [0.834, 8.863, 18.304], [2.29, 0.756, 21.462], [5.454, 7.77, 18.443], [9.312, 0.957, 19.278], [2.288, 2.01, 23.044], [0.486, -0.421, 19.856], [7.786, 7.203, 19.215], [2.424, 1.178, 19.334], [5.79, 3.476, 21.652], [5.789, 6.001, 21.458], [5.838, 1.059, 19.328], [6.076, 4.843, 17.778], [0.57, 2.056, 19.37], [9.314, -0.653, 17.852], [7.54, -0.657, 21.942], [0.538, 4.595, 21.94], [7.968, 8.343, 16.361], [2.048, 6.301, 14.802], [7.539, 0.717, 23.412], [0.54, -0.654, 21.943], [2.432, 2.77, 17.646], [7.541, 4.592, 21.94], [9.292, 6.001, 21.458], [5.788, 7.258, 23.04], [2.29, 8.729, 21.653], [2.407, 3.714, 15.074], [4.592, 3.059, 15.64], [10.596, 3.643, 11.608], [4.559, 1.333, 14.997], [1.176, 6.766, 11.842], [6.018, 0.852, 14.254], [3.886, 5.627, 11.537], [-0.001, 5.953, 15.839], [5.858, -0.302, 17.804], [9.339, 2.142, 17.514], [2.818, 6.161, 12.777], [1.99, 4.455, 12.882], [3.347, 2.744, 11.956], [7.681, 3.442, 15.609], [3.121, 8.077, 12.634], [0.367, 3.602, 15.762], [9.393, 1.989, 14.965], [0.104, 8.199, 16.487], [6.437, 4.415, 13.971], [4.321, 5.97, 14.116]]}, "run_times": ["melt and quench of 2 cells with the learned potential PET-MAD, 64 runs (164 atoms): 2,000 to 4,723 s each on 4 vCPUs (AMD EPYC, Intel Xeon).", "r²SCAN relaxation, 128 runs (164 atoms): 108 to 701 s each on 16 vCPUs (AMD EPYC, Intel Xeon).", "HSE06 single point, 4 runs (164 atoms): 412 to 460 s each on 16 vCPUs (AMD EPYC)."]}